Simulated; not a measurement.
{"formula": "V2Cr8Fe", "space_group": "C2/m", "property": "Bader charges", "method": {"name": "r²SCAN, with Bader's analysis of the density", "program": "our DFT code", "known_error": "In our tests on over 100 crystals, our DFT code's and VASP's mean charges of an element differed by 0.01 e in the median, and by about 0.3 e at most, in perchlorates, where our DFT code's match a calculation with all the electrons."}, "notes": ["Sites are numbered by element in the order of the structure's list, and are given only where an element's atoms differ by 0.05 e or more.", "A Bader charge is not an oxidation state: in a salt it's usually smaller, and in an alloy it also counts how the atoms share the space.", "Our own script averages the atoms' charges, and gives any maximum of the density on a bond between two like atoms of a non-metal or metalloid to those atoms.", "Electrons between the atoms, as in an electride, count as an atom's unless the density has a maximum there.", "The remaining notes are on the crystal's structure and ground state.", "r²SCAN puts the magnetic metals Cr, Fe and Co too low in energy beside many of their compounds, so one that has been made can seem unstable, most of all where that element is among its competing phases.", "r²SCAN can give a metal moments that are too large, or that the real one lacks, and can choose the wrong order."], "values": {"mean_charges_e": {"V": 0.41, "Cr": -0.04, "Fe": -0.51}, "charges_of_unlike_sites_e": {"Cr1": -0.11, "Cr2": -0.08, "Cr3": -0.04, "Cr4": 0.07}, "mean_basin_volumes_Å3": {"V": 11.6, "Cr": 13.0, "Fe": 14.2}}, "structure": {"cell": {"a": 14.998, "b": 2.954, "c": 6.618, "beta": 105.76}, "sites": [["V", "4i", 0.2734, 0, 0.3624], ["Cr", "4i", 0.0902, 0, 0.4512], ["Cr", "4i", 0.1806, 0, 0.9068], ["Cr", "4i", 0.3629, 0, 0.8212], ["Cr", "4i", 0.4561, 0, 0.2747], ["Fe", "2a", 0, 0, 0]], "relaxed_in": "r²SCAN", "starting_structure": "a calculated one from the Alexandria database"}, "ground_state": {"method": "r²SCAN", "program": "our DFT code", "energy_above_hull_meV_per_atom": 97, "magnetic_order": "antiferromagnetic"}, "run_times": {"this_property": ["Our DFT code, r²SCAN single point with Bader charges (22 atoms, 336 k-points, spin-polarised): 3.0 min on 16 vCPUs (Intel Xeon)."]}}